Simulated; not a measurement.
{"formula": "RbMgScSe3", "space_group": "P2_1/m", "property": "refractive index and optical absorption", "method": {"name": "r²SCAN+rVV10 by independent particles, moved to HSE06's gap, without excitons, local fields, phonons or spin–orbit coupling", "program": "dft", "known_error": "In our tests on 54 crystals with direct gaps over 1.2 eV, it missed the refractive index measured below the gap by 3% on average, while Abbe numbers were about a quarter too high, and absorption near the edge was often only half the measured."}, "notes": ["The onsets share the error of HSE06's gap. In our tests on 150 semiconductors to which it gave 1 to 4 eV, HSE06 missed the measured gap by 0.3 eV on average, and was up to about 1 eV too narrow in ionic ones.", "The remaining notes are on the crystal's structure and ground state.", "The gap in r²SCAN+rVV10 is typically 20 to 30% too narrow, by our tests."], "values": {"refractive_index_at_long_wavelengths": 2.23, "electronic_permittivity": 4.99, "refractive_index_at_589_nm": 2.38, "refractive_index_at_589_nm_by_polarisation": {"at 35° from a": 2.25, "at 55° from c": 2.44, "along b": 2.45}, "birefringence_at_long_wavelengths": 0.136, "birefringence_at_589_nm": 0.194, "abbe_number": 10, "onset_of_direct_absorption_at_1_per_μm_eV": 3.2, "onset_above_band_gap_eV": 0.44, "onset_of_direct_absorption_at_10_per_μm_eV": 3.39, "direct_absorption_at_589_nm_per_μm": 0, "efficiency_of_an_ideal_solar_cell_0.5_μm_thick_by_direct_absorption_percent": 2.5}, "structure": {"cell": {"a": 8.92, "b": 4.077, "c": 9.958, "beta": 110.03}, "sites": [["Rb", "2e", 0.2228, 0.25, 0.2454], ["Mg", "2e", 0.0877, 0.25, 0.6162], ["Sc", "2e", 0.6673, 0.25, 0.1246], ["Se", "2e", 0.1239, 0.25, 0.8752], ["Se", "2e", 0.5232, 0.25, 0.8475], ["Se", "2e", 0.7856, 0.25, 0.4515]], "relaxed_in": "r²SCAN+rVV10", "starting_structure": "a calculated one from the Alexandria database"}, "ground_state": {"method": "r²SCAN+rVV10", "program": "dft", "energy_above_hull_meV_per_atom": 47, "magnetic_order": "none"}, "notes_on_the_results": {"notes": ["Every transition is moved up by 0.61 eV, which makes the least direct gap 2.76 eV, as in HSE06. That is also its band gap.", "The transition across r²SCAN+rVV10's least direct gap, at Γ, is forbidden or nearly so: its Kane energy 2|p|²/m is under 0.01 eV. The first transition at that point whose mean Kane energy is 1 eV or more lies 0.62 eV higher.", "Direct absorption that is under 1 per μm, but can still matter in a thick piece, begins at the least direct gap of 2.76 eV.", "Some polarisation reaches 1 per μm at 3.17 eV, and at 3.34 eV all of them do, a spread of 0.17 eV. The first polarisation lies nearly perpendicular to the bc plane and the last at 17° from c, 81° apart.", "Up to 10 eV, the mean ε₂, smoothed by 0.1 eV, has peaks of 5.5 at 3.7 eV, 5.8 at 4.9 eV, 6.0 at 5.6 eV and 5.8 at 7.5 eV.", "Sunlight (AM1.5G) offers 3.4 mA/cm² above the band gap of 2.76 eV, of which a film 500 nm thick on a mirror, with no reflection at its front, absorbs 1.1. With only the radiative loss of a perfect absorber with that gap, a film's efficiency would be 2.5%.", "Spin–orbit coupling, which is left out, narrows the band gap by 0.06 eV, and may move the onsets by as much. The Abbe number would be lower, with the edge so near to blue light."]}, "run_times": {"this_property": ["HSE06 single point with band energies (12 atoms, 36 k-points, bands at 5 k-points): 43 s on 16 vCPUs (Intel Xeon).", "r²SCAN+rVV10 single point with independent-particle optics (12 atoms, 48 k-points, 149 bands, k·p interpolation between the k-points): 1.7 min on 4 vCPUs (Intel Xeon).", "r²SCAN+rVV10 single point with independent-particle optics (12 atoms, 48 k-points, 1 k-point for the optics, 33 empty bands): 52 s on 4 vCPUs (Intel Xeon).", "Together these used 22 vCPU-minutes."]}}